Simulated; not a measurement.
{"formula": "Ba2Pd6BiSb", "space_group": "C2/m", "property": "optical response and colour of a metal", "method": {"name": "r²SCAN+rVV10", "program": "dft", "known_error": "In our tests on 21 metals, its reflectance near 633 nm missed the measured one by 4 percentage points in the median, but by 19 to 28 in copper, TiN and AuAl₂, and in an earlier test by 38 in VN."}, "notes": ["The spectrum is that of independent particles, without local fields or spin–orbit coupling. The free electrons' damping isn't calculated, but taken as 0.1 eV. The transitions between bands are smeared by 0.1 eV, and their lifetimes, which would smooth peaks and dips, are left out.", "A reflectance is a flat surface's at normal incidence, and the colour is that of its mirror reflection in daylight. They and ε are means over polarisations. The film is free-standing and has that mean ε, and the sunlight is AM1.5G. The sphere is far smaller than the wavelength, and a value for a range is a mean over photon energy.", "The lowest plasmon is taken as the first energy at which ε₁ rises through zero with an ε₂ under 2, or under 5 if that zero is sharp. The strongest peak of energy loss can lie far higher. Over 8 eV ε₁ often grazes zero, so the plasmon can be many eV wide, and another zero could have counted. Its energy hasn't been tested against measurement."], "values": {"unscreened_plasma_energy_of_free_electrons_eV": 2.81, "least_unscreened_plasma_energy_over_polarisations_eV": 2.64, "polarisation_of_plasmon_and_onset": "in the direction in which the crystal conducts best", "lowest_plasmon_eV": 21.29, "interband_onset_eV": null, "reflectance_percent": {"450 nm": 50, "550 nm": 48, "633 nm": 51, "650 nm": 51}, "permittivity_at_633_nm": {"ε1": -0.46, "ε2": 15}, "interband_ε2": {"0.5 eV": 38, "0.75 eV": 25, "1 eV": 18, "1.25 eV": 20, "1.5 eV": 21, "2 eV": 15, "3 eV": 9.5, "5 eV": 4.5}, "plasmonic_quality_−ε1/ε2_at_633_nm": 0.03, "colour_CIELAB": {"L*": 75, "a*": 2, "b*": -1, "C*": 2}, "sunlight_absorbed_by_an_opaque_piece_percent": 49, "daylight_through_a_10_nm_film_percent": 31, "width_of_hyperbolic_range_eV": 0.0, "absorption_of_a_small_sphere_in_water_um2_per_um3": {"400 to 700 nm": 20, "700 to 1350 nm": 6.6}, "mean_interband_ε2_from_800_to_2500_nm": 23}, "structure": {"cell": {"a": 12.771, "b": 5.706, "c": 8.873, "beta": 131.93}, "sites": [["Ba", "4i", 0.2481, 0, 0.7865], ["Pd", "4i", 0.2516, 0, 0.4003], ["Pd", "8j", 0.0206, 0.2512, 0.2752], ["Bi", "2a", 0, 0, 0], ["Sb", "2d", 0, 0.5, 0.5]], "relaxed_in": "r²SCAN+rVV10", "starting_structure": "a calculated one from the Alexandria database"}, "ground_state": {"method": "r²SCAN+rVV10", "program": "dft", "energy_above_hull_meV_per_atom": 55, "magnetic_order": "none"}, "notes_on_the_results": {"notes": ["The free electrons' plasma energy is 2.81 eV (3.0 along b, 2.8 at 56° from c and 2.6 at 14° from a). The plasmon is given for light polarised in the direction in which the crystal conducts best. That polarisation's ε₁ first rises through zero at 1.10 eV, but with an ε₂ of 12 that is too damped to count as a plasmon. The lowest zero that is sharp, or has little loss, is the plasmon at 21.29 eV.", "For light polarised in the direction in which the crystal conducts best, the ε₂ of the transitions between bands is already over 1 at 0.3 eV, the lowest energy that is looked at, so no onset is given. A clear window, in which it stays under 1 just above the plasmon, is looked for only where the plasmon lies under 5 eV.", "At 633 nm, by axis, ε is −9.6 + 18i along c, 2.8 + 12i along b and 5.4 + 16i perpendicular to the bc plane. Depending on the polarisation, the reflectance runs from 42 to 64%, a contrast of 22 points.", "The absorption of a small sphere of it in water has no strong, clear peak between 0.5 and 5 eV, but rises to 73 μm² per μm³ by 5 eV. The sphere's plasmon needs ε₁ near −3.5 and a small ε₂.", "From 4.85 eV to 8 eV, the highest that is looked at, ε₁ is negative for one polarisation and positive for another, and that is the widest of several such stretches. But to count as hyperbolic it has to be larger in size than ε₂ in both, and no such range is 0.05 eV wide. Within that stretch it comes nearest at 6.28 eV, where ε is −0.77 + 3.9i along c and 0.78 + 3.7i along b."]}, "run_times": {"this_property": ["r²SCAN+rVV10 single point with independent-particle optics (10 atoms, 256 k-points, 128-point k-mesh for the optics, 188 bands, k·p interpolation between the k-points): 53 s on 16 vCPUs (AMD EPYC)."]}}